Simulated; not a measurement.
{"material": "amorphous SiO₂/largely crystalline HfO₂ with an oxide layer of 50% Sc and 50% W", "family": "dipole layers between amorphous silica and largely crystalline hafnia", "design": {"dopant": "W", "codopant": "Sc", "share": 50}, "added_cations_1e14_per_cm2": {"Sc": 3.63, "W": 3.63}, "method": "Learned potentials made this structure. NEP89 quenched the two films, and PET-MAD relaxed them, and then, with every mass set to 25 u, melted the middle of the stack at 5000 K, held it at 3200 K for 4.5 ps, cooled it to 1400 K in 9 ps and then to 100 K, and relaxed it. r²SCAN at 500 eV (PAW, Γ point, dipole correction) then relaxed it for up to 12 steps, towards 0.12 eV/Å. Atoms tagged 0 stayed where the potentials put them, and those tagged 2 moved as one body. The undoped stacks' and crystalline oxides' values were calculated beforehand in the DFT code, with the same PAW files. A threshold shift is the vacuum step of a blank, which is the same stack with a layer of HfO₂, less this stack's.", "check_against_measurements": "This method missed its check: for six elements, differences between mean shifts were 0.32 V off, where 0.25 was allowed and predicting no change gives 0.44. That supports a large change's direction, and not its size. The other quantities are unchecked. Measured with Sc alone, in other stacks: −0.05 V for a whole film of its oxide, with fixed charge taken out (Adachi et al., ECS Transactions 11(4), 157, 2007). No measured shift was compared for W.", "limits": "There is no silicon channel, gate metal or fixed charge, and the layer was put at the interface by hand. The potentials have no explicit long-range electrostatics. PET-MAD's energies favour large dipoles more than r²SCAN's do, so it probably exaggerates differences between layers. The slab's free faces can set its gap. The melt's height is fixed by an assumed volume for each oxide, which the added thickness mostly repeats.", "note": "This is one small glass. Its step scatters from glass to glass by 0.6 to 1.2 V, depending on the layer, so only the mean of many is a prediction. A state's shares are as the DFT code divides it among the atoms, and another division would give other shares.", "zero_of_the_shifts": "The blank only adds HfO₂ to HfO₂, which should shift nothing, yet its vacuum step lies 0.26 ± 0.05 V from that of the stack with no layer, for an unknown cause. So the zero of these shifts is unsure by about that much, and those from the blank were mostly more negative than the measured ones. This layer's mean shift is negative from the blank and positive from the stack with no layer, so the calculation doesn't show which way it moves a threshold.", "threshold_shift_of_all_cells_V": {"mean": -0.121, "standard_error": 0.074, "cells": 128, "mean_from_the_stack_with_no_layer": 0.144}, "r2SCAN": {"vacuum_step_hafnia_less_silica_eV": -2.07, "slab_gap_eV": 3.667, "highest_filled_state_shares": {"Si": 0.0, "O": 0.95, "Hf": 0.02, "Sc": 0.01, "W": 0.02}, "lowest_empty_state_shares": {"Si": 0.01, "O": 0.35, "Hf": 0.03, "Sc": 0.05, "W": 0.55}, "threshold_shift_V": 0.138, "largest_force_left_eV_per_angstrom": 0.109, "dopants": {"Sc": {"effective_coordination_number": 5.51, "oxygen_bond_angstrom": 2.098, "share_of_its_oxygens_on_Si": 0.2, "share_of_its_oxygens_on_Hf": 0.55}, "W": {"effective_coordination_number": 4.19, "oxygen_bond_angstrom": 1.814, "share_of_its_oxygens_on_Si": 0.11, "share_of_its_oxygens_on_Hf": 0.42}}, "Si_O_Si_bridges": 44, "oxygens_on_one_Si": 8, "O_O_bonds": 0}, "structure_from_the_learned_potentials": {"cell_angstrom": [10.5, 10.5, 30.0], "elements": "Si O O O O Si Si O O O Si O Si O O Si Si O Si Si O O O O O O O Si O O Si O O O O O O O Si O Si Si O O Si O Si O O O O Si O O O O Si O O O Si O O Si O O Si O O Si Si Si O Hf Hf O O O O O O O O Hf O Hf O O O O O Hf O Hf O Hf O O O O O Hf Hf O O Hf Hf O O O O O Hf Hf O O O O Hf Hf O O O O Hf Hf O O O O Hf Hf O O Hf Hf O Hf Hf O O O Hf O O Sc O O Sc O O Sc O O O O O Sc O W W W W O O O O O O O", "tags": "00000101101101110010101010110010110000110110010101101101111000011010010022122212111111222121212112212111221211122211112212211211122222211221221111111111111111111111111111", "positions_angstrom": [[2.89, 8.423, 5.946], [7.888, 6.806, 6.294], [8.286, 2.009, 7.272], [9.665, 8.575, 5.798], [4.387, 8.602, 5.37], [9.408, 3.496, 12.113], [6.776, 9.222, 8.827], [4.194, 3.356, 9.944], [0.076, 4.494, 12.679], [8.072, 8.752, 7.963], [0.174, 9.647, 12.357], [9.324, 8.655, 12.414], [1.938, 3.24, 7.013], [7.295, 10.447, 9.738], [8.55, 3.023, 13.428], [9.132, 5.595, 10.084], [1.843, 8.073, 8.487], [3.144, 2.26, 6.533], [8.204, 7.484, 12.197], [1.388, 6.0, 6.488], [6.242, 2.069, 10.699], [4.971, 0.527, 5.781], [1.624, 8.934, 12.5], [1.742, 9.541, 5.588], [0.219, 5.724, 10.388], [8.966, 5.626, 8.482], [8.583, 4.315, 10.949], [2.202, 5.082, 17.17], [0.643, 9.047, 7.946], [0.4, 2.81, 6.709], [0.373, 1.276, 10.3], [2.182, 4.626, 6.25], [4.076, 7.907, 11.787], [4.688, 1.085, 17.042], [7.006, 9.18, 5.536], [5.868, 2.868, 6.225], [1.496, 6.551, 8.019], [10.315, 5.756, 6.19], [2.464, 7.866, 11.625], [6.01, 8.178, 9.843], [8.16, 8.385, 6.369], [6.654, 0.572, 11.118], [7.608, 0.521, 12.374], [10.125, 0.452, 6.318], [8.85, 5.644, 6.859], [1.972, 1.65, 10.332], [0.329, 9.528, 6.408], [2.123, 8.115, 10.056], [4.987, 1.571, 8.284], [10.076, 2.277, 11.292], [1.954, 6.443, 12.208], [9.874, 1.693, 7.29], [0.166, 10.293, 10.874], [5.317, 10.169, 11.422], [2.157, 7.042, 5.51], [6.701, 8.109, 12.337], [5.484, 8.557, 11.339], [2.165, 4.106, 11.186], [8.38, 6.876, 10.723], [5.635, 9.435, 7.7], [4.702, 1.822, 6.692], [6.578, 3.609, 8.586], [3.113, 8.473, 7.563], [1.105, 5.205, 11.643], [10.379, 0.972, 18.73], [1.97, 3.516, 8.598], [2.607, 3.119, 10.018], [10.328, 1.296, 8.775], [8.047, 4.34, 6.395], [5.525, 2.655, 9.389], [7.188, 3.207, 7.117], [5.518, 9.542, 6.087], [3.552, 2.159, 22.802], [0.051, 0.689, 24.195], [1.847, 7.453, 19.346], [7.047, 2.159, 22.806], [5.296, 4.646, 24.572], [5.302, 7.088, 24.623], [5.346, 8.824, 20.883], [5.303, 9.896, 24.568], [1.549, 9.433, 16.171], [5.433, 3.49, 18.252], [8.808, 8.765, 20.971], [3.448, 10.36, 20.562], [0.785, 4.703, 16.567], [0.05, 4.843, 20.522], [0.048, 4.687, 22.615], [0.046, 7.41, 22.81], [0.057, 9.938, 22.611], [8.772, 0.824, 20.62], [1.804, 9.893, 24.566], [5.332, 7.89, 19.024], [3.549, 4.688, 22.616], [3.437, 4.739, 20.424], [0.049, 2.162, 22.809], [7.166, 4.881, 20.497], [0.118, 8.653, 19.08], [3.55, 7.408, 22.812], [8.797, 4.646, 24.57], [8.909, 6.051, 20.812], [7.054, 7.406, 22.803], [0.02, 10.118, 20.482], [7.698, 6.708, 15.283], [1.708, 6.019, 20.731], [1.804, 1.835, 24.618], [3.552, 0.689, 24.193], [8.797, 2.309, 19.134], [8.796, 7.091, 24.63], [8.553, 4.791, 15.512], [7.592, 8.715, 15.236], [8.77, 3.435, 20.966], [3.556, 9.933, 22.611], [7.05, 5.94, 24.199], [8.798, 3.276, 23.097], [3.62, 1.853, 19.509], [1.862, 8.808, 20.987], [3.922, 6.564, 19.762], [7.962, 4.239, 18.77], [7.049, 0.691, 24.197], [8.799, 8.526, 23.094], [7.094, 1.179, 18.529], [1.797, 4.643, 24.571], [8.804, 9.899, 24.562], [5.309, 3.982, 20.903], [9.468, 4.823, 17.354], [1.799, 8.524, 23.094], [8.51, 6.714, 17.232], [10.467, 3.525, 18.928], [9.299, 9.965, 16.894], [5.297, 1.84, 24.625], [5.299, 3.278, 23.097], [5.303, 8.524, 23.096], [1.793, 7.085, 24.624], [7.05, 9.936, 22.614], [0.045, 5.939, 24.2], [7.142, 10.152, 20.508], [1.778, 3.504, 20.941], [1.8, 3.277, 23.095], [3.547, 5.938, 24.202], [2.632, 4.201, 18.488], [8.798, 1.839, 24.624], [7.051, 4.684, 22.615], [8.822, 7.43, 19.278], [7.395, 8.988, 18.855], [10.477, 6.129, 18.838], [1.64, 2.24, 19.128], [2.433, 6.67, 17.508], [5.284, 6.473, 17.416], [3.45, 9.802, 16.961], [7.692, 1.023, 15.336], [3.305, 4.97, 15.902], [7.262, 9.934, 16.899], [0.366, 1.518, 15.781], [5.404, 9.137, 17.371], [8.786, 2.788, 16.947], [3.756, 8.068, 15.524], [3.356, 9.057, 18.928], [8.407, 10.2, 13.92], [5.773, 6.233, 14.807], [0.477, 0.207, 16.869], [5.233, 1.822, 18.558], [4.378, 6.481, 15.92], [7.971, 2.88, 15.232], [10.298, 0.081, 13.585], [2.133, 0.746, 17.767], [6.343, 3.326, 15.325], [1.666, 0.798, 20.646], [5.429, 0.736, 20.313], [8.415, 6.518, 13.46], [6.807, 6.637, 19.639]]}, "structure_after_r2SCAN": {"cell_angstrom": [10.5, 10.5, 30.0], "elements": "Si O O O O Si Si O O O Si O Si O O Si Si O Si Si O O O O O O O Si O O Si O O O O O O O Si O Si Si O O Si O Si O O O O Si O O O O Si O O O Si O O Si O O Si O O Si Si Si O Hf Hf O O O O O O O O Hf O Hf O O O O O Hf O Hf O Hf O O O O O Hf Hf O O Hf Hf O O O O O Hf Hf O O O O Hf Hf O O O O Hf Hf O O O O Hf Hf O O Hf Hf O Hf Hf O O O Hf O O Sc O O Sc O O Sc O O O O O Sc O W W W W O O O O O O O", "tags": "00000101101101110010101010110010110000110110010101101101111000011010010022122212111111222121212112212111221211122211112212211211122222211221221111111111111111111111111111", "positions_angstrom": [[2.89, 8.423, 5.946], [7.888, 6.806, 6.294], [8.286, 2.009, 7.272], [9.665, 8.575, 5.798], [4.387, 8.602, 5.37], [9.453, 3.557, 12.063], [6.776, 9.222, 8.827], [4.209, 3.392, 9.921], [0.124, 4.528, 12.656], [8.072, 8.752, 7.963], [0.266, 9.71, 12.33], [9.387, 8.774, 12.386], [1.938, 3.24, 7.013], [7.291, 10.456, 9.73], [8.572, 3.127, 13.374], [9.174, 5.661, 10.072], [1.843, 8.073, 8.487], [3.144, 2.26, 6.533], [8.286, 7.594, 12.163], [1.388, 6.0, 6.488], [6.228, 2.086, 10.696], [4.971, 0.527, 5.781], [1.699, 8.978, 12.49], [1.742, 9.541, 5.588], [0.262, 5.769, 10.378], [8.966, 5.626, 8.482], [8.611, 4.388, 10.932], [2.392, 5.372, 17.016], [0.643, 9.047, 7.946], [0.4, 2.81, 6.709], [0.406, 1.312, 10.281], [2.182, 4.626, 6.25], [4.124, 7.919, 11.8], [4.888, 1.419, 16.92], [7.006, 9.18, 5.536], [5.868, 2.868, 6.225], [1.496, 6.551, 8.019], [10.315, 5.756, 6.19], [2.514, 7.893, 11.617], [6.016, 8.185, 9.847], [8.16, 8.385, 6.369], [6.674, 0.601, 11.107], [7.662, 0.606, 12.337], [10.125, 0.452, 6.318], [8.85, 5.644, 6.859], [2.002, 1.687, 10.341], [0.329, 9.528, 6.408], [2.158, 8.12, 10.052], [4.987, 1.571, 8.284], [10.09, 2.318, 11.255], [1.99, 6.484, 12.215], [9.874, 1.693, 7.29], [0.243, 10.324, 10.842], [5.351, 10.19, 11.444], [2.157, 7.042, 5.51], [6.771, 8.171, 12.316], [5.524, 8.581, 11.345], [2.208, 4.158, 11.17], [8.459, 6.97, 10.696], [5.635, 9.435, 7.7], [4.702, 1.822, 6.692], [6.578, 3.609, 8.586], [3.113, 8.473, 7.563], [1.15, 5.25, 11.631], [10.56, 1.244, 18.561], [1.97, 3.516, 8.598], [2.627, 3.153, 10.012], [10.328, 1.296, 8.775], [8.047, 4.34, 6.395], [5.524, 2.663, 9.379], [7.188, 3.207, 7.117], [5.518, 9.542, 6.087], [3.755, 2.498, 22.648], [0.254, 1.027, 24.041], [2.038, 7.758, 19.182], [7.251, 2.497, 22.652], [5.5, 4.985, 24.418], [5.506, 7.426, 24.468], [5.537, 9.141, 20.716], [5.507, 10.234, 24.414], [1.736, 9.735, 16.02], [5.649, 3.804, 18.149], [9.0, 9.078, 20.815], [3.649, 10.665, 20.404], [0.971, 4.982, 16.425], [0.257, 5.151, 20.369], [0.252, 5.025, 22.46], [0.249, 7.749, 22.655], [0.26, 10.276, 22.456], [8.982, 1.126, 20.493], [2.007, 10.231, 24.412], [5.519, 8.186, 18.864], [3.752, 5.026, 22.462], [3.635, 5.051, 20.27], [0.253, 2.5, 22.654], [7.363, 5.19, 20.342], [0.318, 8.95, 18.932], [3.753, 7.746, 22.658], [9.001, 4.985, 24.416], [9.106, 6.36, 20.656], [7.257, 7.744, 22.649], [0.221, 10.422, 20.323], [7.784, 6.898, 15.215], [1.918, 6.334, 20.577], [2.007, 2.173, 24.464], [3.756, 1.027, 24.039], [8.999, 2.591, 19.007], [8.999, 7.429, 24.475], [8.666, 4.982, 15.426], [7.705, 8.899, 15.171], [8.974, 3.753, 20.826], [3.759, 10.271, 22.457], [7.253, 6.279, 24.045], [9.001, 3.615, 22.943], [3.807, 2.13, 19.357], [2.065, 9.119, 20.835], [4.122, 6.863, 19.579], [8.165, 4.53, 18.638], [7.252, 1.029, 24.043], [9.002, 8.865, 22.94], [7.282, 1.448, 18.458], [2.001, 4.981, 24.416], [9.007, 10.238, 24.408], [5.503, 4.291, 20.769], [9.658, 5.082, 17.22], [2.002, 8.862, 22.94], [8.697, 6.955, 17.114], [10.666, 3.807, 18.79], [9.483, 10.214, 16.741], [5.501, 2.178, 24.47], [5.502, 3.617, 22.943], [5.506, 8.863, 22.941], [1.997, 7.424, 24.47], [7.254, 10.275, 22.46], [0.248, 6.277, 24.046], [7.336, 10.464, 20.345], [1.984, 3.822, 20.786], [2.004, 3.615, 22.94], [3.75, 6.277, 24.048], [2.826, 4.496, 18.339], [9.001, 2.178, 24.47], [7.254, 5.022, 22.461], [9.02, 7.719, 19.121], [7.582, 9.274, 18.706], [10.681, 6.42, 18.692], [1.843, 2.54, 18.945], [2.626, 6.958, 17.358], [5.558, 6.824, 17.179], [3.628, 10.149, 16.785], [7.796, 1.226, 15.289], [3.486, 5.25, 15.759], [7.424, 10.19, 16.781], [0.459, 1.788, 15.569], [5.56, 9.472, 17.257], [8.955, 3.01, 16.867], [3.952, 8.368, 15.369], [3.516, 9.382, 18.76], [8.527, 10.368, 13.883], [5.885, 6.455, 14.574], [0.631, 0.504, 16.681], [5.434, 2.133, 18.443], [4.553, 6.768, 15.731], [8.067, 3.089, 15.189], [10.423, 0.181, 13.538], [2.302, 1.114, 17.533], [6.439, 3.528, 15.318], [1.856, 1.104, 20.466], [5.623, 1.071, 20.218], [8.538, 6.647, 13.431], [6.992, 6.937, 19.492]]}, "run_times": ["melt and quench of 2 cells with the learned potential PET-MAD, 64 runs (170 atoms): 4,254 to 5,451 s each on 4 vCPUs (AMD EPYC).", "r²SCAN relaxation, 128 runs (170 atoms): 150 to 1,060 s each on 16 vCPUs (AMD EPYC, Intel Xeon).", "HSE06 single point, 4 runs (170 atoms): 448 to 1,343 s each on 16 vCPUs (AMD EPYC, Intel Xeon)."]}